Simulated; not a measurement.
{"formula": "Na2B8O13", "space_group": "P2_1/c", "property": "relaxed structure and ground state", "method": {"name": "PBE+D3", "program": "dft", "in_general": "The crystal is relaxed with density functional theory in a plane-wave PAW code, using PBE+D3, with spin. That is PBE, a GGA functional, with the D3(BJ) correction for dispersion forces. DFT starts from a learned potential's guess (PET-MAD or PET-OMat) where that lies near the starting structure, and from the starting structure too where the guess goes far. A few collinear magnetic orders are tried wherever a moment survives, and the relaxation keeps the starting symmetry unless such an order lowers it. All this is at 0 K, for perfectly ordered crystals, without zero-point energy, spin–orbit coupling or a Hubbard U."}, "values": {"volume_Å3_per_atom": 10.65, "density_g_per_cm3": 2.31, "formation_energy_eV_per_atom": -2.418, "band_gap_eV": 5.55, "least_direct_gap_eV": 5.55, "magnetic_order": "none"}, "structure": {"cell": {"a": 8.429, "b": 17.875, "c": 6.542, "beta": 96.07}, "sites": [["Na", "4e", 0.0304, 0.1368, 0.4154], ["Na", "4e", 0.4314, 0.6002, 0.4561], ["B", "4e", 0.0279, 0.6726, 0.5178], ["B", "4e", 0.1838, 0.082, 0.9337], ["B", "4e", 0.1975, 0.0115, 0.5892], ["B", "4e", 0.2272, 0.2172, 0.9134], ["B", "4e", 0.2582, 0.5058, 0.738], ["B", "4e", 0.2661, 0.7451, 0.9691], ["B", "4e", 0.3195, 0.6076, 0.9912], ["B", "4e", 0.4676, 0.2011, 0.446], ["O", "4e", 0.0338, 0.1037, 0.0204], ["O", "4e", 0.0618, 0.2292, 0.903], ["O", "4e", 0.1425, 0.0628, 0.7169], ["O", "4e", 0.1767, 0.6898, 0.4597], ["O", "4e", 0.1818, 0.0335, 0.3823], ["O", "4e", 0.2081, 0.6746, 0.9655], ["O", "4e", 0.256, 0.5579, 0.1422], ["O", "4e", 0.272, 0.0221, 0.0467], ["O", "4e", 0.2934, 0.149, 0.9367], ["O", "4e", 0.3076, 0.216, 0.3994], ["O", "4e", 0.3302, 0.573, 0.7904], ["O", "4e", 0.4299, 0.7411, 0.4821], ["O", "4e", 0.4789, 0.6312, 0.0811]], "relaxed_in": "PBE+D3", "starting_structure": "a measured one from the Crystallography Open Database", "before_relaxation": {"space_group": "P2_1/c", "cell": {"a": 8.429, "b": 17.796, "c": 6.542, "beta": 96.49}, "sites": [["Na", "4e", 0.0367, 0.1374, 0.4181], ["Na", "4e", 0.4234, 0.5994, 0.459], ["B", "4e", 0.0231, 0.6733, 0.5148], ["B", "4e", 0.1859, 0.0818, 0.9384], ["B", "4e", 0.199, 0.0115, 0.5938], ["B", "4e", 0.2327, 0.216, 0.9183], ["B", "4e", 0.2561, 0.5058, 0.7429], ["B", "4e", 0.2626, 0.7448, 0.9731], ["B", "4e", 0.3181, 0.6079, 0.9918], ["B", "4e", 0.4724, 0.2023, 0.4463], ["O", "4e", 0.0363, 0.1046, 0.0232], ["O", "4e", 0.0693, 0.2287, 0.9068], ["O", "4e", 0.1474, 0.0622, 0.7236], ["O", "4e", 0.171, 0.691, 0.4608], ["O", "4e", 0.1824, 0.0334, 0.3888], ["O", "4e", 0.2062, 0.6745, 0.969], ["O", "4e", 0.2563, 0.5578, 0.1435], ["O", "4e", 0.2702, 0.0218, 0.0526], ["O", "4e", 0.2964, 0.148, 0.9417], ["O", "4e", 0.3143, 0.2179, 0.403], ["O", "4e", 0.3257, 0.573, 0.7921], ["O", "4e", 0.4237, 0.7405, 0.4891], ["O", "4e", 0.4761, 0.6324, 0.0766]]}}, "measured": ["The calculation began from the structure of COD 8103738 (Zeitschrift fuer Kristallographie (149,1979-) 217 444 2002)."], "notes_on_the_results": {"notes": ["Relaxed Na₂B₈O₁₃: space group P2_1/c, 92 atoms in the primitive cell, 10.65 Å³ per atom, 2.31 g/cm³", "Neighbours: Na1 and Na2 have 8 O at 2.27 to 3.01 Å [more O from 3.58 Å]. B1, B3, B4, B5, B6 and B8 have 3 O at 1.34 to 1.40 Å. B2 and B7 have 4 O at 1.46 to 1.52 Å. O1, O2, O3, O11, O12 and O13 have 2 B at 1.35 to 1.49 Å (116 to 134° apart) and 1 Na at 2.41 to 2.65 Å. O4 has 2 B at 1.38 Å (133° apart) and 2 Na at 2.68 and 3.01 Å. O5 has 2 B at 1.39 and 1.40 Å (121° apart) and 1 Na at 2.27 Å. O6 and O9 have 2 B (1 at 1.34 to 1.35 and 1 at 1.51 to 1.52 Å) (118 to 121° apart) and 1 Na at 2.33 to 2.51 Å. O7 and O8 have 2 B at 1.36 to 1.47 Å (122 to 130° apart) and 2 Na at 2.52 to 2.86 Å. O10 has 2 B at 1.38 Å (129° apart) and 1 Na at 2.74 Å. The shortest Na–B distance is 2.82 Å and Na–Na 3.79 Å.", "Formation energy: −2.418 eV per atom, from bcc Na (space group Im-3m), α-rhombohedral B (space group R-3m) and O₂ molecules.", "Magnetism: no moments survive from a start with parallel spins.", "Band gap (PBE+D3): 5.55 eV, direct, at Γ."]}, "run_times": {"this_calculation": ["The learned potential PET-MAD, first guess at the structure, which DFT may not use (92 atoms): 47 s on 4 vCPUs (AMD EPYC).", "PBE+D3 single point, 2 runs (92 atoms): 29 s (48 k-points) and 34 s (12 k-points, spin-polarised) on 16 vCPUs.", "PBE+D3 relaxation (92 atoms, 12 k-points, 8 steps): 28 s on 16 vCPUs (Intel Xeon).", "PBE+D3 single point with band energies, 2 runs (92 atoms, 12 k-points): 22 s (bands at 5 k-points) and 34 s (bands at 34 k-points) on 16 vCPUs.", "s-dftd3, D3 dispersion energies at several volumes (92 atoms): 2 s on 4 vCPUs (AMD EPYC).", "Together these used 42 vCPU-minutes."]}}